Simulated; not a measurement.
{"formula": "FeRuRh2", "space_group": "I4/mmm", "property": "orbital make-up of the electronic states", "method": {"name": "r²SCAN, with Löwdin's projections of the states", "program": "our DFT code", "known_error": "In our tests on 61 crystals, our DFT code and VASP agreed within 0.05 eV on a centre and 1 point on a share nine times in ten, but another choice of orbitals often changes a share by 10 to 60% of itself, and typically moves a centre by 0.1 eV, or by 0.3 for an early metal's d and 0.7 for a metal's p."}, "notes": ["Our DFT code projects the states on free atoms' orbitals, made orthogonal by Löwdin's method, and our own script averages over energy, so counts and shares are approximate.", "A shell's centre is the mean energy of the middle 80% of its filled states, over all its element's atoms, and its marks are the means around their 10% and 90% points. Its count includes its share of the bonds, so a formally empty shell has one too.", "Energies are from the Fermi level, and states are counted down to −12 eV. A shell may have gaps between its marks, so its centre is a mean and needn't be a level. Weight in a distant band can pull a mark far out, and the centre too.", "Densities of states are of both spins, and are converged to about 5%, except beside narrow peaks and in dips. Those at the Fermi level are averaged over about 0.1 eV, so beside a steep edge they take in its tail.", "The rest of the states lies in shells that aren't named, such as most elements' outer s, or in no orbital, as between the atoms. Most metals' empty p shells aren't projected on, so their neighbours' counts and shares take in part of that weight.", "The remaining notes are on the crystal's structure and ground state.", "r²SCAN puts the magnetic metals Cr, Fe and Co too low in energy beside many of their compounds, so one that has been made can seem unstable, most of all where that element is among its competing phases.", "r²SCAN can give a metal moments that are too large, or that the real one lacks, and can choose the wrong order."], "caution": "The crystal's structure or ground state is in some doubt; see the notes after the results.", "structure": {"cell": {"a": 3.751, "c": 7.601}, "sites": [["Fe", "2a", 0, 0, 0], ["Ru", "2b", 0, 0, 0.5], ["Rh", "4d", 0, 0.5, 0.25]], "relaxed_in": "r²SCAN", "starting_structure": "a calculated one from the Alexandria database"}, "values": {"filled_shells": {"Fe 3d": {"electrons_per_atom": 6.4, "centre_eV": -3.53, "lower_mark_eV": -5.4, "upper_mark_eV": -1.0}, "Ru 4d": {"electrons_per_atom": 7.3, "centre_eV": -2.83, "lower_mark_eV": -5.4, "upper_mark_eV": -0.5}, "Rh 4d": {"electrons_per_atom": 8.2, "centre_eV": -3.1, "lower_mark_eV": -5.4, "upper_mark_eV": -0.8}}, "states_at_the_fermi_level_per_eV_per_atom": 0.93, "mean_states_per_eV_per_atom_in_ranges_from_the_fermi_level": {"−1.5 to 0 eV": 1.2, "−0.3 to 0 eV": 0.98, "0 to 0.3 eV": 0.83, "0 to 1.5 eV": 1.13}, "shares_at_the_fermi_level_percent": {"Rh 4d": 40, "Ru 4d": 33, "Fe 3d": 18, "the rest": 9}, "states_at_the_fermi_level_per_eV_per_atom_of_its_element": {"Fe 3d": 0.66, "Ru 4d": 1.23, "Rh 4d": 0.75}}, "ground_state": {"method": "r²SCAN", "program": "our DFT code", "energy_above_hull_meV_per_atom": 105, "magnetic_order": "antiferromagnetic"}, "notes_on_the_results": {"notes": ["Within 1.5 eV of the Fermi level the density of states, per eV and atom and averaged over about 0.1 eV, is highest (1.63) at the upper end of that range. Within 1.5 eV of the Fermi level it is lowest (0.74) at +0.40 eV.", "The remaining notes are on the crystal's structure and ground state.", "A non-collinear magnetic order, of which none was calculated, is likely to be lower.", "In its magnetic order, a distortion strains the crystal by up to 0.4% and shifts atoms by up to 0.01 Å, which is averaged out in the structure that is given."]}, "run_times": {"this_property": ["Our DFT code, r²SCAN single point with density of states (8 atoms, 11×11×11 k-mesh, 20×20×20 k-mesh for the density of states, spin-polarised): 2.5 min on 16 vCPUs (Intel Xeon)."]}}